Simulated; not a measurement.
{"step": "CH2CHCHCH2* → CH2CHCHCH* + H*", "face": "Rh(111)", "about": "Part of a network of reactions for the thermal atomic layer deposition of Rh on itself. The slab was cut from the crystal at rev-vdW-DF2's lattice (a = 3.811 Å), and is 6.6 Å thick, with its lowest 50% of atoms held. In rev-vdW-DF2's tests of this slab with Cl, CO and an adatom, a finer k-mesh than the energies' moved an energy of adsorption by up to 0.01 eV (0.6%), a wider cell (where the site was the same) by 0.04 eV (2.1%), and more held layers by 0.06 eV (3.0%), where the percentages are of those energies' mean size. The clean slab has no moment in rev-vdW-DF2, but r²SCAN+rVV10 has a magnetic state that is 3 meV an atom lower, which isn't used.", "method": "Plane-wave PAW DFT in our DFT code. rev-vdW-DF2 made the structures and vibrations, from starts that learned potentials proposed, and r²SCAN+rVV10, optB88-vdW and RPBE are single points on those structures. optB88-vdW is close kin to rev-vdW-DF2, so their agreement shows little, and RPBE has no dispersion, so it binds large fragments too weakly. A star marks what is adsorbed. Each fragment is alone in its cell on a clean face, where a film that grows is crowded and rough. Energies are electronic, with no zero-point energy unless they say so. The slab is Rh64, with its lowest 32 atoms held, in a cell of 1.01 nm² by 22.5 Å, with a dipole correction. Its k-mesh is 2×2 shifted for structures and 3×3 shifted for energies, which are extrapolated from a Gaussian smearing of 0.2 eV. Each energy had a search for lower electronic states. rev-vdW-DF2's also tested for a magnet, and the other methods have spin only where it found one. Wavenumbers are with the slab held still, so by the reduced mass the stretch of a bond to one of its atoms is too low, by up to about half where that atom is much the lighter. Reactants and products are each at their lowest found, and apart, from runs that aren't among those timed here. Free molecules and solids were relaxed in rev-vdW-DF2 too, in cells and meshes of their own, and each method has one cutoff for them and the slab. Atoms count as bonded within 1.22 times the sum of their covalent radii plus 0.1 Å, and hollows of different stacking aren't told apart.", "search": "The learned potential PET-MAD began 18 scans and 40 guesses with the bonds half made, and refined the lowest, which it also tried at 24 other places. Another learned potential climbed from 32 copies of the lowest tops. DFT tried 3 of the lowest paths, and a lower one may exist. Moves between sites and conformers are taken to be faster than the step. One calculator jumped between all these structures, which is the likely cause of any warning on its trajectory's energy.", "known_errors": ["Against 15 barriers of small molecules on Ru, Rh, Ir and NiAl, derived from measurements (three are those of functionals that match molecular beams, one of them RPBE), the mean absolute error was 0.41 eV (46% of the mean size) in rev-vdW-DF2, 0.50 (55%) in r²SCAN+rVV10, 0.35 (39%) in optB88-vdW and 0.16 (18%) in RPBE. On average rev-vdW-DF2 put the 7 from the gas 0.56 eV (77%) too low, the 5 splittings on the surface 0.29 eV (31%) too low and the 3 recombinations 0.28 eV (22%) too high. In rev-vdW-DF2, 29 differences between them of over 0.2 eV (0.87 on average) were 58% off, and 86% had the right sign. So rev-vdW-DF2 missed our pass mark (0.2 eV and 25%, with differences under 50% off and 85% right in sign). RPBE met it. Trends between faces are barely tested. No measured case had a halogen, a precursor or a large ligand, or was on Mo or a silicide.", "A random 162 steps were searched again on PET-MAD alone, about three times as hard and from another seed. In rev-vdW-DF2 its top was over 0.1 eV lower (about 14% of a typical barrier) in 24, and that much higher in 11. Only 10 of the lower ones were converged saddles that lead to the products, and those were at most 0.5 eV lower.", "As a test of the program alone, VASP made r²SCAN+rVV10 single points on the same structures for 1099 steps of smaller fragments without spin. Its barriers differed from our DFT code's by a mean 0.004 eV (0.6% of their mean size), and by at most 0.03."], "outcome": "The top is a saddle that was converged on DFT's forces, with a negative curvature along its mode. DFT relaxations from its two sides gave the structures before and after it. Those could stop at 0.05 eV/Å, so either may be a shelf and no true minimum.", "top_above_the_reactants_eV": {"rev-vdW-DF2": 0.5, "r²SCAN+rVV10": 0.5, "optB88-vdW": 0.6, "RPBE": 0.65, "range": "0.15 eV, 27% of their mean size (0.10 eV without RPBE)"}, "top_above_the_free_molecule_eV": {"rev-vdW-DF2": -1.82, "r²SCAN+rVV10": -2.22, "optB88-vdW": -1.63, "RPBE": -0.34, "range": "1.88 eV, 125% of their mean size (0.59 eV without RPBE)", "signs": "agree"}, "reaction_energy_eV": {"rev-vdW-DF2": -0.11, "r²SCAN+rVV10": -0.14, "optB88-vdW": -0.01, "RPBE": 0.05, "range": "0.19 eV, of values near zero (0.13 eV without RPBE)", "signs": "differ, but only by RPBE's"}, "rates": {"about": "By transition-state theory, at kT/h over the highest in free energy of the top and the two sides, with no tunnelling, diffusion or count of equivalent paths. Where two fragments meet, a constant is per site, and is to be multiplied by both coverages. The adsorbate's atoms vibrate harmonically on a rigid slab, with imaginary modes and those under 50 cm⁻¹ raised to that, which understates the entropy of what is loosely bound.", "°C": [200, 300, 400], "forward": {"rev-vdW-DF2_zero_point_change_to_the_top_eV": -0.16, "rev-vdW-DF2_prefactor_over_the_top_at_300_°C_per_s": "2.6e+12", "log10_rate_constant_per_s": {"rev-vdW-DF2": [8.8, 9.5, 9.9], "r²SCAN+rVV10": [8.7, 9.4, 9.9], "optB88-vdW": [7.7, 8.6, 9.2], "RPBE": [7.2, 8.1, 8.8], "range": [1.6, 1.4, 1.1], "range_without_RPBE": [1.1, 0.9, 0.7]}}, "backward": {"rev-vdW-DF2_zero_point_change_to_the_top_eV": 0.01, "rev-vdW-DF2_prefactor_over_the_top_at_300_°C_per_s": "1.1e+13", "log10_rate_constant_per_s": {"rev-vdW-DF2": [6.5, 7.7, 8.5], "r²SCAN+rVV10": [6.1, 7.3, 8.2], "optB88-vdW": [6.5, 7.7, 8.5], "RPBE": [6.5, 7.7, 8.5], "range": [0.4, 0.4, 0.3], "range_without_RPBE": [0.4, 0.4, 0.3]}}, "from_the_gas": {"about": "Of an ideal gas that is trapped at every collision, and then either leaves or takes this step, on 15 sites a nm².", "collisions_per_site_and_s_at_10_Pa": [11000.0, 10000.0, 9200.0], "log10_chance_per_collision": {"rev-vdW-DF2": [0.0, 0.0, 0.0], "r²SCAN+rVV10": [0.0, 0.0, 0.0], "optB88-vdW": [0.0, 0.0, 0.0], "RPBE": [-0.9, -1.6, -2.1], "range": [0.9, 1.6, 2.1], "range_without_RPBE": [0.0, 0.0, 0.0]}}}, "in_rev-vdW-DF2": {"apart": {"CH2CHCHCH2*": "C to 1 Rh (×4)", "CH2CHCHCH*": "C to 2 Rh; C to 1 Rh (×3)", "H*": "H to 3 Rh"}, "along_the_path": {"before": {"eV_against_the_top_on_the_structures_mesh": -0.52, "parting_C8–H10_Å": 1.1, "bonded": "C to 1 Rh (×4)"}, "top": {"eV_against_the_top_on_the_structures_mesh": 0.0, "parting_C8–H10_Å": 1.59, "bonded": "C to 1 Rh (×3); C to 2 Rh; H to 1 Rh"}, "after": {"eV_against_the_top_on_the_structures_mesh": -0.63, "parting_C8–H10_Å": 3.01, "bonded": "C to 1 Rh (×3); C to 2 Rh; H to 3 Rh"}}, "at_the_top": {"bonds_to_the_slab_Å": {"C1–Rh(s)": [2.1], "C4–Rh(s)": [2.28], "C6–Rh(s)": [2.13], "C8–Rh(s)": [2.09, 2.1], "H10–Rh(s)": [1.62]}, "own_bonds_Å": {"C1–C4": 1.46, "C4–C6": 1.43, "C6–C8": 1.48}, "bader_charge_e": -0.22, "bader_charges_e": {"C1": -0.1, "C4": -0.07, "C6": -0.07, "C8": -0.21}, "work_function_eV": {"clean": 5.43, "with_it": 4.67}, "d_band_centre_of_the_bonded_atoms_when_clean_eV": -1.77, "largest_move_of_a_slab_atom_Å": 0.14, "wavenumbers_cm-1": "815i 113 152 202 318 353 429 479 505 553 613 693 776 858 885 902 958 1009 1076 1096 1191 1332 1384 1416 1891 2933 2965 3001 3024 3044", "structure_Å": "C1 0.00 0.00 2.16; H2 -0.98 -0.18 2.61; H3 0.75 -0.74 2.48; C4 0.43 1.39 2.22; H5 -0.29 2.12 2.60; C6 1.78 1.85 2.12; H7 2.01 2.82 2.58; C8 2.92 1.00 1.72; H9 3.45 0.42 2.49; H10 4.16 2.01 1.72; Rh(s) -0.25 -0.29 0.09; Rh(s) 1.05 2.09 0.13; Rh(s) 3.84 2.04 0.13; Rh(s) 2.50 -0.25 0.10"}}, "notes": ["No barrier was sought between the gas and its adsorbed state."], "run_times": ["a search for a fragment's poses with the learned potential PET-MAD (74 atoms): 779 s on 16 vCPUs (Intel Xeon).", "a search for a step's saddles with the learned potential PET-MAD (74 atoms): 457 s on 16 vCPUs (Intel Xeon).", "rev-vdW-DF2 search for a saddle and its ends in our DFT code, with the learned potential PET-MAD choosing the steps (74 atoms): 726 s on 16 vCPUs (AMD EPYC).", "rev-vdW-DF2 relaxation of a slab in our DFT code (64 atoms): 27 s on 16 vCPUs (AMD EPYC).", "rev-vdW-DF2 single point on a slab in our DFT code, with a search for lower electronic states, 3 runs (64 to 74 atoms): 21 to 314 s each on 16 vCPUs (AMD EPYC).", "r²SCAN+rVV10 single point on a slab in our DFT code, with a search for lower electronic states, 2 runs (64 to 74 atoms): 103 to 511 s each on 16 vCPUs (AMD EPYC, Intel Xeon).", "optB88-vdW single point on a slab in our DFT code, with a search for lower electronic states, 2 runs (64 to 74 atoms): 43 to 150 s each on 16 vCPUs (AMD EPYC, Intel Xeon).", "RPBE single point on a slab in our DFT code, with a search for lower electronic states, 2 runs (64 to 74 atoms): 26 to 49 s each on 16 vCPUs (AMD EPYC, Intel Xeon).", "searches for saddles and their ends with a learned potential, and not DFT (74 atoms): 11 s on one shared H100.", "rev-vdW-DF2 force constants of an adsorbate by finite differences in our DFT code, 2 runs (74 atoms): 432 to 586 s each on 16 vCPUs (AMD EPYC, Intel Xeon)."]}